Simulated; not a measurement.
{"formula": "ZnS", "space_group": "F-43m", "property": "the elastic constants, and the bulk, shear and Young's moduli, in a hybrid", "method": {"name": "small strains in a hybrid, starting from the crystal as relaxed in r²SCANh", "program": "dft", "run_in": "r²SCANh", "as_run": ["The DFT code strained the relaxed crystal in r²SCANh. Its stresses are corrected for a coarse k-mesh by runs of r²SCAN."], "in_general": "The crystal is strained slightly along each independent direction, in the hybrid that relaxed it and its own magnetic order. Each cell's atoms are relaxed on a coarse k-mesh, and r²SCAN's change of stress on a fine one corrects for that, except in a magnetic or correlated insulator, or where a strain nearly closes r²SCAN's gap. The moduli are Hill's means at 0 K. The DFT code relaxes the crystal and each strained cell's atoms, and gives the stresses. Our own scripts combine them and fit the constants."}, "notes": ["The DFT code strained the relaxed crystal in r²SCANh. Its stresses are corrected for a coarse k-mesh by runs of r²SCAN."], "values": {"bulk_modulus_in_GPa": 79, "shear_modulus_in_GPa": 36, "Young's_modulus_in_GPa": 94}, "structure": {"cell": {"a": 5.391}, "sites": [["Zn", "4a", 0, 0, 0], ["S", "4c", 0.25, 0.25, 0.25]], "relaxed_in": "r²SCANh", "starting_structure": "a measured one from the Crystallography Open Database"}, "notes_on_the_results": {"notes": ["Elastic constants in GPa (atoms relaxed under strains of about 1%): C₁₁ = 109, C₁₂ = 64.9, C₄₄ = 50.4.", "A polycrystal, by Hill's mean: bulk modulus 79.5 GPa, shear modulus 36.0 GPa, Young's modulus 93.8 GPa, Poisson's ratio 0.30.", "Held at the hybrid's lattice and not its own, and with its atoms relaxed, r²SCAN gives a bulk modulus of 78.2 GPa and a shear modulus of 35.8 GPa."]}, "run_times": {"this_calculation": ["r²SCAN relaxation in a fixed cell for the elastic constants, 3 runs (2 atoms, 432 k-points): from 2 s (1 step) to 7 s (3 steps) on 4 vCPUs (AMD EPYC), summing to 15 s.", "r²SCANh relaxation in a fixed cell for the elastic constants, 2 runs (2 atoms, 5×5×5 k-mesh, 1 step): 9 to 19 s each on 16 vCPUs (AMD EPYC).", "r²SCAN single point for the elastic constants, 4 runs (2 atoms): from 1 s (5×5×5 k-mesh) to 2 s (432 k-points) on 4 vCPUs (AMD EPYC), summing to 6 s.", "Together these used 8.9 vCPU-minutes."]}}